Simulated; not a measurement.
{"step": "TiBr4* → TiBr3* + Br*", "face": "TiN(100)", "about": "Part of a network of reactions for the thermal atomic layer deposition of TiN on itself. The slab was cut from the crystal at rev-vdW-DF2's lattice (a = 4.230 Å), and is 6.4 Å thick, with its lowest 50% of atoms held and N and Ti outermost. In rev-vdW-DF2 it had the lowest surface energy of 6 endings with the film's own formula, of 6 low-index faces that aren't polar, each in its smallest cell. In rev-vdW-DF2's tests of this slab with Cl, CO and an adatom, a finer k-mesh than the energies' moved an energy of adsorption by up to 0.03 eV (1.4%), a wider cell (where the site was the same) by 0.010 eV (0.5%), and more held layers by 0.12 eV (6.2%), where the percentages are of those energies' mean size. Its low work function can bring the program's warning of density in the vacuum, but 7.5 Å more vacuum moved the energies of NH₃, NH₂ and Br by under 0.001 eV (0.1% of their binding). Vibrations are taken on a rigid slab, so by the reduced mass the stretch of a bond to one of its N, other than H's, can be a quarter or more too low.", "method": "Plane-wave PAW DFT in our DFT code. rev-vdW-DF2 made the structures and vibrations, from starts that learned potentials proposed, and r²SCAN+rVV10, optB88-vdW and RPBE are single points on those structures. optB88-vdW is close kin to rev-vdW-DF2, so their agreement shows little, and RPBE has no dispersion, so it binds large fragments too weakly. A star marks what is adsorbed. Each fragment is alone in its cell on a clean face, where a film that grows is crowded and rough. Energies are electronic, with no zero-point energy unless they say so. The slab is Ti48N48, with its lowest 48 atoms held, in a cell of 1.07 nm² by 22.5 Å, with a dipole correction. Its k-mesh is 2×2 shifted for structures and 3×3 for energies, which are extrapolated from a Gaussian smearing of 0.2 eV. Each energy had a search for lower electronic states. rev-vdW-DF2's also tested for a magnet, and the other methods have spin only where it found one. Wavenumbers are with the slab held still, so by the reduced mass the stretch of a bond to one of its atoms is too low, by up to about half where that atom is much the lighter. Reactants and products are each at their lowest found, and apart, from runs that aren't among those timed here. For a metal complex that any cycle doses, a whole silane, H2, O2, O3 and N2O, that is only among the forms in which it lands from the gas. Free molecules and solids were relaxed in rev-vdW-DF2 too, in cells and meshes of their own, and each method has one cutoff for them and the slab. Atoms count as bonded within 1.22 times the sum of their covalent radii plus 0.1 Å, and hollows of different stacking aren't told apart.", "search": "The learned potential PET-MAD began 18 scans and 40 guesses with the bonds half made, and refined the lowest, which it also tried at 24 other places. Another learned potential climbed from 32 copies of the lowest tops. DFT tried 1 of the lowest paths, and a lower one may exist. Moves between sites and conformers are taken to be faster than the step. One calculator jumped between all these structures, which is the likely cause of any warning on its trajectory's energy.", "known_errors": ["Against 15 barriers of small molecules on Ru, Rh, Ir and NiAl, derived from measurements (three are those of functionals that match molecular beams, one of them RPBE), the mean absolute error was 0.41 eV (46% of the mean size) in rev-vdW-DF2, 0.50 (55%) in r²SCAN+rVV10, 0.35 (39%) in optB88-vdW and 0.16 (18%) in RPBE. On average rev-vdW-DF2 put the 7 from the gas 0.56 eV (77%) too low, the 5 splittings on the surface 0.29 eV (31%) too low and the 3 recombinations 0.28 eV (22%) too high. In rev-vdW-DF2, 29 differences between them of over 0.2 eV (0.87 on average) were 58% off, and 86% had the right sign. So rev-vdW-DF2 missed our pass mark (0.2 eV and 25%, with differences under 50% off and 85% right in sign). RPBE met it. Trends between faces are barely tested. No measured case had a halogen, a precursor or a large ligand, or was on Mo or a silicide.", "In all 26 whole reactions that were checked against tabulated enthalpies (of metal halides, carbonyls and RuO₄), all four methods put the way from the gaseous precursor to the film too far uphill, by a mean 1.6 to 1.9 eV a molecule (47% to 57% of the mean size). Their spread doesn't show this error, and how it's shared among the steps is unknown.", "A random 162 steps were searched again on PET-MAD alone, about three times as hard and from another seed. In rev-vdW-DF2 its top was over 0.1 eV lower (about 14% of a typical barrier) in 24, and that much higher in 11. Only 10 of the lower ones were converged saddles that lead to the products, and those were at most 0.5 eV lower.", "As a test of the program alone, VASP made r²SCAN+rVV10 single points on the same structures for 1099 steps of smaller fragments without spin. Its barriers differed from our DFT code's by a mean 0.004 eV (0.6% of their mean size), and by at most 0.03."], "outcome": "The top is a saddle that was converged on DFT's forces, with a negative curvature along its mode. DFT relaxations from its two sides gave the structures before and after it. Those could stop at 0.05 eV/Å, so either may be a shelf and no true minimum.", "top_above_the_reactants_eV": {"rev-vdW-DF2": 0.98, "r²SCAN+rVV10": 1.04, "optB88-vdW": 0.96, "RPBE": 0.89, "range": "0.15 eV, 16% of their mean size (0.08 eV without RPBE)"}, "top_above_the_free_molecule_eV": {"rev-vdW-DF2": -2.8, "r²SCAN+rVV10": -3.3, "optB88-vdW": -2.98, "RPBE": -1.05, "range": "2.25 eV, 89% of their mean size (0.50 eV without RPBE)", "signs": "agree"}, "reaction_energy_eV": {"rev-vdW-DF2": 0.78, "r²SCAN+rVV10": 0.65, "optB88-vdW": 0.74, "RPBE": 0.48, "range": "0.30 eV, 45% of their mean size (0.13 eV without RPBE)", "signs": "agree"}, "rates": {"about": "By transition-state theory, at kT/h over the highest in free energy of the top and the two sides, with no tunnelling, diffusion or count of equivalent paths. Where two fragments meet, a constant is per site, and is to be multiplied by both coverages. The adsorbate's atoms vibrate harmonically on a rigid slab, with imaginary modes and those under 50 cm⁻¹ raised to that, which understates the entropy of what is loosely bound.", "°C": [200, 300, 400], "forward": {"rev-vdW-DF2_zero_point_change_to_the_top_eV": -0.01, "rev-vdW-DF2_prefactor_over_the_top_at_300_°C_per_s": "9.4e+12", "log10_rate_constant_per_s": {"rev-vdW-DF2": [2.6, 4.5, 5.7], "r²SCAN+rVV10": [2.0, 3.9, 5.3], "optB88-vdW": [2.9, 4.7, 5.9], "RPBE": [3.6, 5.3, 6.4], "range": [1.6, 1.4, 1.1], "range_without_RPBE": [0.9, 0.8, 0.6]}}, "backward": {"rev-vdW-DF2_zero_point_change_to_the_top_eV": 0.0, "rev-vdW-DF2_prefactor_over_the_top_at_300_°C_per_s": "5.7e+11", "log10_rate_constant_per_s": {"rev-vdW-DF2": [9.6, 9.9, 10.2], "r²SCAN+rVV10": [7.5, 8.3, 8.8], "optB88-vdW": [9.4, 9.8, 10.1], "RPBE": [7.3, 8.1, 8.6], "range": [2.3, 1.8, 1.6], "range_without_RPBE": [2.1, 1.6, 1.4]}}, "from_the_gas": {"about": "Of an ideal gas that is trapped at every collision, and then either leaves or takes this step, on 15 sites a nm².", "collisions_per_site_and_s_at_10_Pa": [4200.0, 3800.0, 3500.0], "log10_chance_per_collision": {"rev-vdW-DF2": [0.0, 0.0, 0.0], "r²SCAN+rVV10": [0.0, 0.0, 0.0], "optB88-vdW": [0.0, 0.0, 0.0], "RPBE": [0.0, 0.0, 0.0], "range": [0.0, 0.0, 0.0], "range_without_RPBE": [0.0, 0.0, 0.0]}}}, "in_rev-vdW-DF2": {"apart": {"TiBr4*": "Ti to 1 N and 4 Ti; Br to 1 Ti (×4)", "TiBr3*": "Ti to 1 N and 4 Ti; Br to 1 Ti (×3)", "Br*": "Br to 1 Ti"}, "along_the_path": {"before": {"eV_against_the_top_on_the_structures_mesh": -0.98, "parting_Ti1–Br2_Å": 2.54, "bonded": "Ti to 1 N and 4 Ti; Br to 1 Ti (×4)"}, "top": {"eV_against_the_top_on_the_structures_mesh": 0.0, "parting_Ti1–Br2_Å": 4.06, "bonded": "Ti to 1 N and 4 Ti; Br to 1 Ti (×4)"}, "after": {"eV_against_the_top_on_the_structures_mesh": -0.09, "parting_Ti1–Br2_Å": 5.03, "bonded": "Ti to 1 N and 4 Ti; Br to 1 Ti (×4)"}}, "at_the_top": {"bonds_to_the_slab_Å": {"Ti1–N(s)": [1.95], "Ti1–Ti(s)": [2.88, 2.99, 3.07, 3.23], "Br2–Ti(s)": [2.67], "Br3–Ti(s)": [2.79], "Br4–Ti(s)": [2.72], "Br5–Ti(s)": [2.69]}, "own_bonds_Å": {"Ti1–Br3": 2.46, "Ti1–Br4": 2.46, "Ti1–Br5": 2.47}, "bader_charge_e": -0.85, "bader_charges_e": {"Ti1": 1.54, "Br2": -0.63, "Br3": -0.6, "Br4": -0.58, "Br5": -0.57}, "work_function_eV": {"clean": 3.17, "with_it": 4.54}, "d_band_centre_of_the_bonded_atoms_when_clean_eV": 0.79, "largest_move_of_a_slab_atom_Å": 0.18, "wavenumbers_cm-1": "27i 44 50 56 66 81 90 99 106 113 135 167 256 313 317", "structure_Å": "Ti1 0.00 0.00 2.05; Br2 -0.50 -4.01 2.47; Br3 2.37 -0.11 2.73; Br4 -2.26 -0.75 2.67; Br5 -0.37 2.37 2.64; Ti(s) -0.33 1.98 -0.02; Ti(s) 2.25 0.24 -0.04; Ti(s) -2.05 -0.61 -0.04; Ti(s) 0.51 -2.37 -0.09; N(s) 0.09 -0.18 0.11; Ti(s) -1.15 -4.74 -0.01"}}, "run_times": ["a search for a fragment's poses with the learned potential PET-MAD (101 atoms): 668 s on 16 vCPUs (AMD EPYC).", "a search for a step's saddles with the learned potential PET-MAD (101 atoms): 566 s on 16 vCPUs (AMD EPYC).", "rev-vdW-DF2 search for a saddle and its ends in our DFT code, with the learned potential PET-MAD choosing the steps (101 atoms): 1,059 s on 16 vCPUs (Intel Xeon).", "rev-vdW-DF2 relaxation of a slab in our DFT code (96 atoms): 72 s on 16 vCPUs (Intel Xeon).", "rev-vdW-DF2 single point on a slab in our DFT code, with a search for lower electronic states, 3 runs (96 to 101 atoms): 50 to 647 s each on 16 vCPUs (AMD EPYC, Intel Xeon).", "r²SCAN+rVV10 single point on a slab in our DFT code, with a search for lower electronic states, 2 runs (96 to 101 atoms): 131 to 170 s each on 16 vCPUs (AMD EPYC).", "optB88-vdW single point on a slab in our DFT code, with a search for lower electronic states, 2 runs (96 to 101 atoms): 105 to 261 s each on 16 vCPUs (Intel Xeon).", "RPBE single point on a slab in our DFT code, with a search for lower electronic states, 2 runs (96 to 101 atoms): 47 to 221 s each on 16 vCPUs (Intel Xeon).", "searches for saddles and their ends with a learned potential, and not DFT (101 atoms): 29 s on one shared H100.", "rev-vdW-DF2 force constants of an adsorbate by finite differences in our DFT code (101 atoms): 1,457 s on 16 vCPUs (Intel Xeon)."]}